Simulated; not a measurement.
{"formula": "AgAlO2", "space_group": "Pna2_1", "property": "point defect", "of": {"defect": "interstitial Al"}, "method": {"name": "r²SCAN supercell at one k-point, searched from several starting structures in PBEsol, corrected for its size, and set against HSE06's band edges", "program": "VASP 6.6.1, with our DFT code for the band edges and the permittivity, and pydefect 0.10.1 for the correction", "known_error": "This sort of defect wasn't checked systematically, but donors' levels deeper than 0.1 eV were 0.4 eV from measured ones on average, and anion vacancies' 0.6 eV; formation energies were 0.5 eV off for Schottky and Frenkel pairs, nearly all in halides, and a like calculation of neutral oxygen vacancies was 0.8 eV off."}, "notes": ["Charges from +3 to +1 were calculated, in a supercell of 64 atoms whose images lie 10.3 Å apart. There, at one mean-value k-point, away from Γ, VASP relaxed six defect structures with PBEsol, and then, with r²SCAN, the best at each charge that the defect held. A relaxation stops, often at its first step in the second functional, once it is predicted to gain under 4 meV more in the first or 8 meV in the second, and that gain is counted. One that runs out of steps may have up to 50 meV left. The size correction (after Kumagai and Oba) uses a static permittivity of 7.6 to 9.8 by axis.", "By these energies the crystal can't form from O₂ at 1000 K and 1 bar (−1.10 eV for O), so, of the growths that its competing phases allow, the one that needs the least of that gas is taken, whether or not it is the best. These energies put the crystal 24 meV per atom above its competing phases of other formulas, which is within the functional's error, so it is taken as level with them, which narrows the chemical potentials' range or fixes them. From its element at 0 K, whatever else that would form, it costs 7.81 eV less.", "The remaining notes are on the crystal's structure and ground state.", "A real form can lie above another if it is made at high pressure or temperature. DFT can also misrank two forms, as r²SCAN puts rutile above anatase, and hcp Co above bcc.", "r²SCAN puts Cu's and Ag's filled d levels too high, so such a compound's gap is typically 0.8 to 1.5 eV too narrow, and can close."], "caution": "Some of these results are doubtful; see the notes after them.", "structure": {"cell": {"a": 5.395, "b": 6.97, "c": 5.417}, "sites": [["Ag", "4a", 0.053, 0.135, 0], ["Al", "4a", 0.0643, 0.6245, -0.0002], ["O", "4a", 0.0313, 0.5682, 0.3145], ["O", "4a", 0.1217, 0.1735, 0.4355]], "relaxed_in": "r²SCAN", "starting_structure": "a measured one from the Crystallography Open Database"}, "values": {"host_band_gap_eV": 2.39, "stable_charges": [3, 2], "further_charges_may_be_stable": true, "transition_levels": [{"charges": "+3/+2", "above_valence_band_eV": null, "below_conduction_band_eV": null}], "formation_energy_with_fermi_level_at_valence_band_top_eV": {"+3": 2.36, "+2": null}, "formation_energy_with_fermi_level_in_mid_gap_eV": 5.94, "growth_for_these_energies": {"chemical_potentials_from_elements_at_0_K_eV": {"Al": -7.81}, "in_equilibrium_with": ["the phases into which the crystal would decompose, in its place", "solid Al₂O₃ from the Materials Project", "solid Ag₃O from the Materials Project"]}}, "ground_state": {"method": "r²SCAN", "program": "our DFT code", "energy_above_hull_meV_per_atom": 83, "magnetic_order": "none"}, "notes_on_the_results": {"notes": ["Aligned by the mean electrostatic potential, HSE06's valence-band top lies 0.87 eV below r²SCAN's, and its conduction-band bottom 0.27 eV above r²SCAN's, whose gap is 1.25 eV with the supercell's settings. Unless it is said below, a deep level stays put while those edges move, so its depth changes by that edge's shift.", "The level (+3/+2) isn't settled: at a charge of +2, no state was found that holds its electron, but with a calculated band mass of 0.39 free-electron masses that would be bound too tightly for a hydrogen-like model. It isn't known whether the defect can turn negative.", "At a charge of +3, it has 4 O at 1.81 to 1.87 Å, and one Ag atom has moved 0.8 Å away from it.", "These further numbers aren't settled. With a calculated band mass of 0.39 free-electron masses, a hydrogen-like model would bind the electron at a charge of +2 by roughly 0.62 eV, though it doesn't hold for so tight an orbit.", "Whether a charge more negative than +2 is stable isn't known, since that turns on an energy that this method can't give.", "These numbers aren't settled, and are only for information. With the Fermi level at the valence-band top, the formation energy came out at 4.50 eV or less at a charge of +2, 6.64 eV or less at +1 and 8.96 eV or less at 0. A bound isn't a run's energy, but that of the next charge with a weakly bound carrier added.", "The size correction reaches 2.7 eV, so the energy at a charge of +3 is less sure. Only its likeliest places were calculated, so a lower one may have been missed. Only the nearest neighbours are listed, so longer bonds may be left out.", "The remaining notes are on the crystal's structure and ground state.", "The crystal lies 83 meV per atom above another structure of this formula, a measured one (COD 1509232) in space group P6_3/mmc."]}, "run_times": {"this_property": ["Our DFT code, r²SCAN single point (16 atoms, 54 k-points): 9 s on 4 vCPUs (AMD EPYC).", "Our DFT code, HSE06 single point (16 atoms, 90 k-points): 58 s on 16 vCPUs (AMD EPYC).", "Our DFT code, r²SCAN single point with band energies (16 atoms, 108 k-points, bands at 4 k-points): 19 s on 4 vCPUs (AMD EPYC).", "Our DFT code, r²SCAN DFPT Γ-point phonons, permittivity and Born charges with their ground state (16 atoms, 96 k-points, further k-points of its own for the field's response): 84 s on 16 vCPUs (AMD EPYC).", "pydefect, finite-size charge corrections, 7 runs: 2 to 3 s each on 4 vCPUs (AMD EPYC), summing to 16 s.", "Its runs, timed or not, include those on the perfect crystal, and any on an element, but not those behind its hull of competing phases."]}}